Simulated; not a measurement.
{"formula": "Ga2Al4O9", "space_group": "P-3c1", "property": "electronic permittivity and Born charges", "method": {"name": "HSE06 perturbation theory, with the ions held, on the structure from r²SCAN", "program": "dft", "known_error": "In our tests of HSE06 on 19 crystals without moments, the electronic permittivity was typically 2% from the measured one, and at worst 35% too low."}, "notes": ["Those differ slightly, which adds to the error of any difference between the runs, and can by itself fail a check.", "The indices and the reflectance, at normal incidence, hold well below the gap and above the vibrations, and the polarisability is by Clausius and Mossotti's relation. A single permittivity is a mean over directions, and the single index and the reflectance follow from the mean electronic permittivity. The principal indices are listed lowest first, and the birefringence is their spread.", "Tensors have x along a and y in the plane of a and b, and a Born tensor is that of the atom at its site's listed position, with a row for each direction of the field. An element's sites are numbered in the structure's order.", "The structure's stability wasn't tested in HSE06.", "The remaining notes are on the crystal's structure and ground state.", "The gap in r²SCAN is typically 20 to 30% too narrow, by our tests."], "caution": "Some of these results are doubtful; see the notes after them.", "values": {"electronic_permittivity": 3.3, "refractive_index": 1.82, "principal_refractive_indices": [1.806, 1.82, 1.82], "birefringence": 0.014, "reflectance_below_the_gap": 0.084, "electronic_polarisability_Å3_per_formula_unit": 13.8, "electronic_permittivity_tensor": [[3.31, 0, 0], [0, 3.31, 0], [0, 0, 3.26]], "born_charges_e": [{"site": "Ga", "mean": 3.18, "tensor": [[3.2, 0.03, 0], [-0.03, 3.2, 0], [0, 0, 3.15]]}, {"site": "Al1", "mean": 3.07, "tensor": [[3.03, -0.02, 0], [0.02, 3.03, 0], [0, 0, 3.15]]}, {"site": "Al2", "mean": 3.02, "tensor": [[3.08, -0.08, 0], [0.08, 3.08, 0], [0, 0, 2.9]]}, {"site": "O1", "mean": -2.05, "tensor": [[-2.21, 0, 0], [0, -1.92, 0.28], [0, 0.4, -2.01]]}, {"site": "O2", "mean": -2.07, "tensor": [[-1.99, -0.04, 0.26], [-0.06, -2.14, -0.19], [0.35, -0.23, -2.07]]}]}, "structure": {"cell": {"a": 4.835, "c": 13.152}, "sites": [["Ga", "4c", 0, 0, 0.1448], ["Al", "4d", "1/3", "2/3", 0.018], ["Al", "4d", "1/3", "2/3", 0.3142], ["O", "6f", 0.3159, 0, 0.25], ["O", "12g", 0.0275, 0.3713, 0.918]], "relaxed_in": "r²SCAN", "starting_structure": "a calculated one from the Alexandria database"}, "ground_state": {"method": "r²SCAN", "program": "dft", "energy_above_hull_meV_per_atom": 14, "magnetic_order": "none"}, "notes_on_the_results": {"notes": ["The field's k-mesh was a little too coarse. So HSE06's response is corrected by two thirds of the change that r²SCAN shows from that mesh to a converged one, since HSE06's electronic permittivity changed by about that share in our tests. Uncorrected, the mean electronic permittivity is 3.28."]}, "run_times": {"this_property": ["HSE06 single point (30 atoms, 9 k-points): 9 s on 16 vCPUs (AMD EPYC).", "HSE06 DFPT permittivity and Born charges with their ground state (30 atoms, 9 k-points): 2.5 min on 16 vCPUs (AMD EPYC).", "r²SCAN DFPT permittivity and Born charges with their ground state (30 atoms, 9 k-points): 41 s on 4 vCPUs (AMD EPYC).", "r²SCAN DFPT permittivity and Born charges with their ground state (30 atoms, 50 k-points, 50-point k-mesh for the density and further k-points of its own for the field's response): 11 s on 16 vCPUs (AMD EPYC).", "Together these used 48 vCPU-minutes."]}}